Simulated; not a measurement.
{"formula": "Y2Zn3Al", "space_group": "Fmmm", "property": "Bader charges", "method": {"name": "r²SCAN, with Bader's analysis of the density", "program": "our DFT code", "known_error": "In our tests on over 100 crystals, our DFT code's and VASP's mean charges of an element differed by 0.01 e in the median, and by about 0.3 e at most, in perchlorates, where our DFT code's match a calculation with all the electrons."}, "notes": ["Sites are numbered by element in the order of the structure's list, and are given only where an element's atoms differ by 0.05 e or more.", "A Bader charge is not an oxidation state: in a salt it's usually smaller, and in an alloy it also counts how the atoms share the space.", "Our own script averages the atoms' charges, and gives any maximum of the density on a bond between two like atoms of a non-metal or metalloid to those atoms.", "Electrons between the atoms, as in an electride, count as an atom's unless the density has a maximum there.", "The remaining notes are on the crystal's structure and ground state.", "The crystal lies 8 meV per atom above another structure of this formula, one built by analogy with a form of Ca₂Zn₃Ga, in space group Cm."], "structure": {"cell": {"a": 7.216, "b": 8.852, "c": 15.312}, "sites": [["Y", "8f", 0.25, 0.25, 0.25], ["Y", "8g", 0.2432, 0, 0], ["Zn", "8i", 0, 0, 0.1663], ["Zn", "16m", 0, 0.2497, 0.4173], ["Al", "8i", 0, 0, 0.3344]], "relaxed_in": "r²SCAN", "starting_structure": "a calculated one from the Alexandria database"}, "values": {"mean_charges_e": {"Y": 1.61, "Zn": -1.04, "Al": -0.11}, "charges_of_unlike_sites_e": {"Zn1": -0.99, "Zn2": -1.06}, "mean_basin_volumes_Å3": {"Y": 16.6, "Zn": 22.9, "Al": 20.2}}, "ground_state": {"method": "r²SCAN", "program": "our DFT code", "energy_above_hull_meV_per_atom": 8, "magnetic_order": "none"}, "run_times": {"this_property": ["Our DFT code, r²SCAN single point with Bader charges (12 atoms, 384 k-points): 13 s on 16 vCPUs (AMD EPYC)."]}}